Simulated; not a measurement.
{"series": "Substitutes for Si, and its vacancy, at the 90° Shockley partial (single period) in Si", "what_changes": "the defect", "about": "These values are gathered from the members' own records, and the series may have further members that aren't given here. A pair of members is compared in the methods that have both. The methods disagree on it if two put it in opposite orders, each by more than any stated margin, and it's otherwise too close to tell if one is within that margin. Signs are counted likewise. A percentage is null where the mean size is within the margin. Agreement between methods doesn't show that they're right.", "quantities": [{"quantity": "the binding energy at the best place found, with the Fermi level at mid-gap unless a note says otherwise, in eV (positive for attraction)", "methods_and_checks": ["Plane-wave PAW DFT, on periodic arrays of dislocations 1 to 4 nm apart. r²SCAN relaxed the structures, and the other methods are single points. This kind of calculation missed its small check against measurements. In Si, r²SCAN binds neutral O 44% and neutral B 90% more strongly than measured, and neutral Au 53% more weakly, though measurements average over sites. A weaker check of sites, mostly against images of nitride alloys, passed with 9 of 10: in eight cases in GaN, AlN and diamond (four from one experiment) r²SCAN puts the solute on the observed side of the core, as its size alone would, and in GaN it picks the dislocation that gathers more Al, but not the one that gathers more Mg. Binding energies in other hosts, and the charge levels, are unchecked."], "members": [{"member": "vacancy", "note": "Its record lists doubts.", "r²SCAN": 2.59, "HSE06": 2.73, "dielectric-dependent r²SCAN hybrid": 2.7}, {"member": "Be", "note": "Its charge is 0 at the core and −2 in the perfect crystal. Its record lists doubts.", "r²SCAN": 0.71, "HSE06": 0.79, "dielectric-dependent r²SCAN hybrid": 0.74}, {"member": "B", "note": "Its charge is −1 at the core and −1 in the perfect crystal.", "r²SCAN": 0.43, "HSE06": 0.44, "dielectric-dependent r²SCAN hybrid": 0.44}, {"member": "C", "r²SCAN": 0.94, "HSE06": 0.97, "dielectric-dependent r²SCAN hybrid": 0.97}, {"member": "N", "note": "Its record lists doubts.", "r²SCAN": 1.32, "HSE06": 1.33, "dielectric-dependent r²SCAN hybrid": 1.34}, {"member": "O", "note": "Its record lists doubts.", "r²SCAN": 2.05, "HSE06": 2.14, "dielectric-dependent r²SCAN hybrid": 2.12}, {"member": "Mg", "note": "Its charge is 0 at the core and −1 in the perfect crystal.", "r²SCAN": 1.44, "HSE06": 1.56, "dielectric-dependent r²SCAN hybrid": 1.47}, {"member": "Al", "note": "Its charge is −1 at the core and −1 in the perfect crystal.", "r²SCAN": 0.47, "HSE06": 0.48, "dielectric-dependent r²SCAN hybrid": 0.48}, {"member": "S", "note": "Its charge is 0 at the core and +1 in the perfect crystal. Its record lists doubts.", "r²SCAN": 1.47, "HSE06": 1.46, "dielectric-dependent r²SCAN hybrid": 1.5}, {"member": "Ti", "note": "Its record lists doubts.", "r²SCAN": 1.45, "HSE06": 1.46, "dielectric-dependent r²SCAN hybrid": 1.42}, {"member": "V", "note": "Its charge is 0 at the core and −1 in the perfect crystal. The main value in HSE06 is for another structure at the core, which was relaxed with 3 μB, while r²SCAN's has 1. Its record lists other doubts.", "r²SCAN": 1.15, "HSE06": 1.17, "dielectric-dependent r²SCAN hybrid": 1.1}, {"member": "Cr", "note": "Its charge is −1 at the core and 0 in the perfect crystal.", "r²SCAN": 1.14, "HSE06": 1.28, "dielectric-dependent r²SCAN hybrid": 1.2}, {"member": "Mn", "r²SCAN": 1.42, "HSE06": 1.53, "dielectric-dependent r²SCAN hybrid": 1.48}, {"member": "Fe", "note": "Its charge is 0 at the core and −1 in the perfect crystal. Its record lists doubts.", "r²SCAN": 1.36, "HSE06": 1.3, "dielectric-dependent r²SCAN hybrid": 1.25}, {"member": "Co", "note": "Its charge is 0 at the core and −1 in the perfect crystal. Its record lists doubts.", "r²SCAN": 1.19, "HSE06": 1.47, "dielectric-dependent r²SCAN hybrid": 1.32}, {"member": "Ni", "note": "Its charge is 0 at the core and −1 in the perfect crystal. Its record lists doubts.", "r²SCAN": 1.61, "HSE06": 1.81, "dielectric-dependent r²SCAN hybrid": 1.64}, {"member": "Cu", "note": "Its charge is −1 at the core and −1 in the perfect crystal. Its record lists doubts.", "r²SCAN": 1.58, "HSE06": 1.74, "dielectric-dependent r²SCAN hybrid": 1.66}, {"member": "Zn", "note": "Its charge is 0 at the core and −1 in the perfect crystal. Its record lists doubts.", "r²SCAN": 1.07, "HSE06": 1.23, "dielectric-dependent r²SCAN hybrid": 1.12}, {"member": "Ga", "note": "Its charge is −1 at the core and −1 in the perfect crystal.", "r²SCAN": 0.35, "HSE06": 0.39, "dielectric-dependent r²SCAN hybrid": 0.37}, {"member": "Ge", "r²SCAN": 0.09, "HSE06": 0.1, "dielectric-dependent r²SCAN hybrid": 0.09}, {"member": "As", "note": "Its charge is +1 at the core and +1 in the perfect crystal.", "r²SCAN": 0.15, "HSE06": 0.15, "dielectric-dependent r²SCAN hybrid": 0.15}, {"member": "Se", "note": "Its charge is 0 at the core and +1 in the perfect crystal. Its record lists doubts.", "r²SCAN": 1.26, "HSE06": 1.24, "dielectric-dependent r²SCAN hybrid": 1.28}, {"member": "Zr", "r²SCAN": 1.99, "HSE06": 2.05, "dielectric-dependent r²SCAN hybrid": 1.99}, {"member": "Nb", "r²SCAN": 1.92, "HSE06": 1.98, "dielectric-dependent r²SCAN hybrid": 1.88}, {"member": "Mo", "note": "The main value in HSE06 and the dielectric-dependent r²SCAN hybrid is for another structure at the core, which was relaxed with 2 μB, while r²SCAN's has 0. Its record lists other doubts.", "r²SCAN": 1.06, "HSE06": 1.17, "dielectric-dependent r²SCAN hybrid": 1.06}, {"member": "Ru", "r²SCAN": 0.61, "HSE06": 0.77, "dielectric-dependent r²SCAN hybrid": 0.65}, {"member": "Rh", "note": "Its charge is −1 at the core and +1 in the perfect crystal.", "r²SCAN": 1.28, "HSE06": 1.46, "dielectric-dependent r²SCAN hybrid": 1.39}, {"member": "Pd", "r²SCAN": 1.74, "HSE06": 1.88, "dielectric-dependent r²SCAN hybrid": 1.82}, {"member": "Ag", "r²SCAN": 1.58, "HSE06": 1.67, "dielectric-dependent r²SCAN hybrid": 1.61}, {"member": "Cd", "note": "Its charge is 0 at the core and −1 in the perfect crystal.", "r²SCAN": 1.29, "HSE06": 1.35, "dielectric-dependent r²SCAN hybrid": 1.3}, {"member": "In", "note": "Its charge is −1 at the core and −1 in the perfect crystal.", "r²SCAN": 0.72, "HSE06": 0.74, "dielectric-dependent r²SCAN hybrid": 0.73}, {"member": "Sn", "r²SCAN": 0.48, "HSE06": 0.49, "dielectric-dependent r²SCAN hybrid": 0.49}, {"member": "Sb", "note": "Its charge is +1 at the core and +1 in the perfect crystal.", "r²SCAN": 0.3, "HSE06": 0.28, "dielectric-dependent r²SCAN hybrid": 0.29}, {"member": "Te", "note": "Its charge is 0 at the core and +2 in the perfect crystal. Its record lists doubts.", "r²SCAN": 1.17, "HSE06": 0.99, "dielectric-dependent r²SCAN hybrid": 1.1}, {"member": "Hf", "r²SCAN": 1.77, "HSE06": 1.79, "dielectric-dependent r²SCAN hybrid": 1.73}, {"member": "Ta", "note": "Its record lists doubts.", "r²SCAN": 1.72, "HSE06": 1.78, "dielectric-dependent r²SCAN hybrid": 1.67}, {"member": "W", "note": "Its record lists doubts.", "r²SCAN": 1.22, "HSE06": 1.22, "dielectric-dependent r²SCAN hybrid": 1.14}, {"member": "Re", "note": "Its charge is −1 at the core and −1 in the perfect crystal. Its record lists doubts.", "r²SCAN": 1.09, "HSE06": 1.33, "dielectric-dependent r²SCAN hybrid": 1.15}, {"member": "Ir", "note": "Its charge is −1 at the core and +1 in the perfect crystal.", "r²SCAN": 1.05, "HSE06": 1.22, "dielectric-dependent r²SCAN hybrid": 1.16}, {"member": "Pt", "r²SCAN": 1.54, "HSE06": 1.67, "dielectric-dependent r²SCAN hybrid": 1.61}, {"member": "Au", "note": "Its record lists doubts.", "r²SCAN": 1.48, "HSE06": 1.6, "dielectric-dependent r²SCAN hybrid": 1.52}, {"member": "Tl", "note": "Its charge is −1 at the core and −1 in the perfect crystal.", "r²SCAN": 0.75, "HSE06": 0.76, "dielectric-dependent r²SCAN hybrid": 0.76}, {"member": "Pb", "r²SCAN": 0.6, "HSE06": 0.6, "dielectric-dependent r²SCAN hybrid": 0.61}, {"member": "Bi", "note": "Its charge is +1 at the core and +1 in the perfect crystal.", "r²SCAN": 0.48, "HSE06": 0.45, "dielectric-dependent r²SCAN hybrid": 0.47}], "agreement": {"margin": 0.03, "all methods": {"on_each_member's_sign": {"agree": 44, "disagree": 0}, "on_each_pair's_order": {"agree": 864, "disagree": 21, "too_close_to_tell": 61}}, "HSE06 against r²SCAN": {"on_each_member's_sign": {"agree": 44, "disagree": 0}, "on_each_pair's_order": {"agree": 868, "disagree": 20, "too_close_to_tell": 58}, "mean_difference": 0.0668, "mean_absolute_difference_as_percent_of_the_mean_size": 7.0, "mean_absolute_difference_in_changes_between_members_as_percent_of_their_mean_size": 15.4}, "dielectric-dependent r²SCAN hybrid against r²SCAN": {"on_each_member's_sign": {"agree": 44, "disagree": 0}, "on_each_pair's_order": {"agree": 886, "disagree": 11, "too_close_to_tell": 49}, "mean_difference": 0.0202, "mean_absolute_difference_as_percent_of_the_mean_size": 3.7, "mean_absolute_difference_in_changes_between_members_as_percent_of_their_mean_size": 9.2}}}]}